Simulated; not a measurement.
{"formula": "YSc3O6", "space_group": "Ia-3", "property": "quasiparticle band gap", "method": {"name": "G₀W₀ from r²SCAN, without phonons or spin–orbit coupling, but for the values that name the coupling", "program": "dft", "known_error": "In our tests on 25 oxides such as SnO₂, CaO and LaAlO₃, G₀W₀ from r²SCAN missed 12 measured band gaps by 0.4 eV on average, either way, and lay 0.3 above 13 edges of absorption."}, "notes": ["For the gap with spin–orbit coupling, each band edge is moved as the coupling moves it in r²SCAN.", "Excitons absorb light below this gap: by some tens of meV in a covalent semiconductor, by up to several tenths of an eV in an oxide, and by 1 to 4 eV where molecular ions or separate groups, such as NO₂⁻ or VO₄³⁻, hold them.", "The DFT code gives the quasiparticle levels, and our own scripts extrapolate them in plane waves and k-points and interpolate them onto a denser mesh of k-points."], "structure": {"cell": {"a": 10.032}, "sites": [["Y", "8a", 0, 0, 0], ["Sc", "24d", 0.2804, 0, 0.25], ["O", "48e", 0.1022, 0.1484, 0.6318]], "relaxed_in": "r²SCAN", "starting_structure": "an ordered model of a disordered alloy, made by putting other elements into a structure from the Materials Project or the Crystallography Open Database and relaxing it with the learned potential PET-OMat"}, "values": {"band_gap_eV": 6.25, "gap_type": "indirect, but nearly direct", "valence_top_at": "H", "conduction_bottom_at": "Γ", "least_direct_gap_eV": 6.31, "least_direct_gap_at": "Γ", "numerical_error_eV": 0.08, "quasiparticle_weight_at_valence_top": 0.77, "quasiparticle_weight_at_conduction_bottom": 0.8, "gap_between_the_same_states_in_r²SCAN_eV": 4.18, "gap_between_the_same_states_with_bare_exchange_eV": 15.7, "band_gap_with_spin_orbit_eV": 6.25, "least_direct_gap_with_spin_orbit_eV": 6.3}, "ground_state": {"method": "r²SCAN", "program": "dft", "energy_above_hull_meV_per_atom": 33, "band_gap_eV": 4.18, "magnetic_order": "none"}, "notes_on_the_results": {"notes": ["On 16 k-points, with the screening and the empty bands cut off at 100 eV, G₀W₀'s gap is an unconverged 5.95 eV. Extrapolating the mesh, from 8 and 16 points, changes that by 0.00 eV. Extrapolating the basis, by runs with harder PAW files and cutoffs of up to 260 eV on a coarser mesh, and by a remainder that is fitted to higher cutoffs in small cells, changes it by +0.30 eV. The numerical error is about ±0.08 eV, mostly from the basis.", "Spin–orbit coupling changes r²SCAN's gap by under 0.02 eV."]}, "run_times": {"this_property": ["G₀W₀@r²SCAN quasiparticle energies with their ground state, 3 runs (40 atoms): from 43 s (1 k-point, 2,589 bands, 165 eV screening cutoff) to 92 s (16 k-points, 1,306 bands, 100 eV screening cutoff) on 16 vCPUs, summing to 3.2 min.", "G₀W₀@r²SCAN quasiparticle energies with their ground state, 2 runs (40 atoms, 1 k-point): 24 s (1,306 bands, 100 eV screening cutoff) and 54 s (1,393 bands, 105 eV screening cutoff) on 4 vCPUs (Intel Xeon).", "G₀W₀@r²SCAN quasiparticle energies with their ground state (40 atoms, 1 k-point, 4,965 bands, 260 eV screening cutoff): 43 s on 60 vCPUs (AMD EPYC).", "r²SCAN single point with band energies, 2 runs (40 atoms, 3×3×3 k-mesh, bands at 1 k-point): 11 to 17 s each on 4 vCPUs (Intel Xeon).", "r²SCAN+SOC single point with band energies (40 atoms, 3×3×3 k-mesh, with a search for the band edges over many further k-points): 4 s on one H100 GPU.", "Together these used 1.7 vCPU-hours and 4 s of an H100."]}}